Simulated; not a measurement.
{"formula": "RbNa2CrF8", "space_group": "P-1", "property": "refractive index and optical absorption", "method": {"name": "r²SCAN+U by independent particles, moved to HSE06's gap, without excitons, local fields, phonons or spin–orbit coupling", "program": "dft", "known_error": "We have no test on magnets, and in our tests on 54 other crystals with direct gaps over 1.2 eV, it missed the refractive index measured below the gap by 3% on average."}, "notes": ["Those differ slightly, which adds to the error of any difference between the runs, and can by itself fail a check.", "The onsets share the error of HSE06's gap. In our tests on 44 magnetic insulators of 3d metals, HSE06 missed the measured gap, mostly an edge of absorption, by 0.7 eV on average, and was usually too wide.", "The remaining notes are on the crystal's structure and ground state.", "In our tests on five chlorides and bromides, the gap in r²SCAN with a U was up to 1.5 eV too narrow. We have tested no fluoride, whose gap may be several eV too narrow.", "r²SCAN+U can choose the wrong magnetic order, or give one to a crystal that really has none."], "caution": "Some of these results are doubtful; see the notes after them.", "values": {"refractive_index_at_long_wavelengths": 1.52, "electronic_permittivity": 2.31, "refractive_index_at_589_nm": 1.54, "refractive_index_at_589_nm_by_polarisation": {"at 34° from b": 1.47, "at 40° from c": 1.51, "at 6° from a": 1.66}, "birefringence_at_long_wavelengths": 0.156, "birefringence_at_589_nm": 0.187, "abbe_number": 27, "onset_of_direct_absorption_at_1_per_μm_eV": 3.35, "onset_above_band_gap_eV": 0.11, "onset_of_direct_absorption_at_10_per_μm_eV": 4.83, "direct_absorption_at_589_nm_per_μm": 0, "efficiency_of_an_ideal_solar_cell_0.5_μm_thick_by_direct_absorption_percent": 0.8}, "structure": {"cell": {"a": 4.703, "b": 5.407, "c": 7.282, "alpha": 83.47, "beta": 111.6, "gamma": 100.84}, "sites": [["Rb", "1a", 0, 0, 0], ["Na", "2i", 0.3622, 0.5366, 0.6924], ["Cr", "1b", 0, 0, 0.5], ["F", "2i", 0.0944, 0.7449, 0.3916], ["F", "2i", 0.2376, 0.2425, 0.4031], ["F", "2i", 0.3276, 0.9687, 0.7259], ["F", "2i", 0.2958, 0.5199, 0.999]], "relaxed_in": "r²SCAN+U (U = 1 eV on Cr)", "starting_structure": "a calculated one from the Alexandria database"}, "ground_state": {"method": "r²SCAN+U", "program": "dft", "energy_above_hull_meV_per_atom": 46, "magnetic_order": "ferrimagnetic", "kind_of_order_is_decided_in_this_method": false}, "notes_on_the_results": {"notes": ["Every transition is moved up by 2.03 eV, which makes the least direct gap 3.26 eV, as in HSE06. That is also its band gap, to within 0.02 eV.", "The transition across r²SCAN+U's least direct gap is forbidden or nearly so: its Kane energy 2|p|²/m is under 0.01 eV. The first transition at that point whose mean Kane energy is 1 eV or more lies 2.53 eV higher.", "Some polarisation reaches 1 per μm at 3.32 eV, but from 3.49 to 4.30 eV none does, and only at 4.95 eV do they all. The first polarisation lies at 15° from a and the last at 40° from b, 74° apart. In between, the strongest absorption falls back to 0.00 per μm, at 3.98 eV.", "Up to 10 eV, the mean ε₂, smoothed by 0.1 eV, has 6 peaks, of which the lowest in energy and the most prominent are 0.14 at 3.4 eV, 1.9 at 4.9 eV, 3.4 at 5.8 eV and 2.7 at 9.5 eV.", "The mean indices, the absorption, its onsets and the efficiency are from n and k averaged over the three principal polarisations, whose permittivities are the eigenvalues of the complex tensor. The electronic permittivity is the mean of those eigenvalues in the static limit, and so needn't be the mean index squared.", "The shift exceeds the gap that it corrects, so the strength of the absorption near the edge is uncertain. Where that absorption is strong, the index is uncertain too, even at long wavelengths. In a magnet one shift for all transitions is crude, and those within an ion's own shell, which colour many such crystals, are missing.", "A weaker band lies below the main absorption, and the onset at 1 per μm may be either's.", "The remaining notes are on the crystal's structure and ground state.", "The crystal's relaxation moved far from the starting structure.", "The magnetic order is undecided, since the lowest states are too close to rank with confidence.", "The gap depends on the order: in r²SCAN+U, though on other k-points, another state, with opposed spins and no net moment, has a gap that is about 0.1 eV wider."]}, "run_times": {"this_property": ["HSE06 single point with band energies (24 atoms, 24 k-points, bands at 5 k-points, spin-polarised): 1.8 min on 16 vCPUs (Intel Xeon).", "PBEsol+U single point (24 atoms, 12 k-points, spin-polarised): 16 s on 4 vCPUs (Intel Xeon).", "PBEsol+U single point (24 atoms, 12 k-points, spin-polarised): 7 s on 16 vCPUs (Intel Xeon).", "PBEsol+U search for the lowest filling of the orbitals (24 atoms, 12 k-points, spin-polarised, light settings): 1.8 min on 4 vCPUs (Intel Xeon).", "HSE06 single point with band energies (24 atoms, 24 k-points, bands at 5 k-points, spin-polarised): 16 min on 16 vCPUs (Intel Xeon).", "r²SCAN+U single point with independent-particle optics, 2 runs (24 atoms, 140 k-points, spin-polarised): 2.6 min (1 k-point for the optics, 41 empty bands) and 26 min (83 empty bands, k·p interpolation between the k-points) on 16 vCPUs (Intel Xeon).", "Together these used 12 vCPU-hours."]}}